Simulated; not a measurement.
{"formula": "BaMg9Al3", "space_group": "C2/m", "property": "electric field gradients and quadrupole couplings", "method": {"name": "r²SCAN", "program": "dft", "known_error": "In our tests on 74 crystals, 83 quadrupole couplings of various elements lay typically 10% from the measured ones, and within 25% four times in five, though small ones can be far off."}, "notes": ["The gradients are for atoms at rest. Vzz is the tensor's principal value of largest size. A coupling is the size of eQVzz/h, for the isotope's tabulated quadrupole moment Q (Stone, IAEA, INDC(NDS)-0833, 2021). A site's number counts its element's sites in the structure's order."], "caution": "Some of these results are doubtful; see the notes after them.", "values": {"sites": {"Ba": {"Vzz_1e21_V_per_m2": -2.02, "asymmetry": 0.17, "isotope": "137Ba", "quadrupole_coupling_size_MHz": 11.6, "highest_NQR_line_MHz": 5.8}, "Mg1": {"Vzz_1e21_V_per_m2": -0.27, "asymmetry": 0.62, "isotope": "25Mg", "quadrupole_coupling_size_MHz": 1.29, "highest_NQR_line_MHz": 0.364}, "Mg2": {"Vzz_1e21_V_per_m2": 0.67, "asymmetry": 0.67, "isotope": "25Mg", "quadrupole_coupling_size_MHz": 3.23, "highest_NQR_line_MHz": 0.902}, "Mg3": {"Vzz_1e21_V_per_m2": 0.35, "asymmetry": 0.08, "isotope": "25Mg", "quadrupole_coupling_size_MHz": 1.68, "highest_NQR_line_MHz": 0.505}, "Al1": {"Vzz_1e21_V_per_m2": 0.49, "asymmetry": 0.96, "Vzz_axis": "along b", "isotope": "27Al", "quadrupole_coupling_size_MHz": 1.74, "highest_NQR_line_MHz": 0.463}, "Al2": {"Vzz_1e21_V_per_m2": -0.9, "asymmetry": 0.42, "Vzz_axis": "at 80° to its shortest bond (to Al)", "isotope": "27Al", "quadrupole_coupling_size_MHz": 3.19, "highest_NQR_line_MHz": 0.928}}}, "structure": {"cell": {"a": 5.788, "b": 14.413, "c": 7.766, "beta": 112.04}, "sites": [["Ba", "2a", 0, 0, 0], ["Mg", "2c", 0, 0, 0.5], ["Mg", "8j", 0.1053, 0.3876, 0.218], ["Mg", "8j", 0.1776, 0.1788, 0.3505], ["Al", "2d", 0, 0.5, 0.5], ["Al", "4e", 0.25, 0.25, 0]], "relaxed_in": "r²SCAN", "starting_structure": "a calculated one from the Alexandria database"}, "ground_state": {"method": "r²SCAN", "program": "dft", "energy_above_hull_meV_per_atom": 15, "magnetic_order": "none"}, "notes_on_the_results": {"notes": ["By Löwdin's projections, Al1's p orbital along the axis of Vzz holds 1.18 electrons, and the two across it 1.14 each on average; Al2's p orbital along the axis of Vzz holds 1.15 electrons, and the two across it 1.02 each on average. These counts move charge from anions to cations, so they compare only between sites with like neighbours, and to about 0.03 electron. In our tests an imbalance of under 0.2 electron followed the gradient poorly.", "At Ba, Mg1, Mg2 and Mg3, a coarser mesh of k-points may change the gradient by up to a quarter, or by 0.04 × 10²¹ V/m² where it is small.", "Where the asymmetry is near 1, Vzz's sign and axis say little."]}, "run_times": {"this_property": ["r²SCAN single point with electric field gradients, 2 runs (13 atoms): 11 s (375 k-points) and 21 s (768 k-points) on 16 vCPUs (AMD EPYC).", "r²SCAN single point (13 atoms, 375 k-points): 21 s on 16 vCPUs (AMD EPYC).", "Together these used 14 vCPU-minutes."]}}